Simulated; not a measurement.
{"material": "amorphous Si₆₅Y₂₇Al₈ oxynitride with 20% N", "nominal_atomic_percent": {"Al": 3.01, "N": 12.48, "O": 49.91, "Si": 24.44, "Y": 10.15}, "how_its_cells_were_made": "The learned potential PET-MAD-S 1.6 cooled 6 melts of about 101 atoms (starting temperature 4000 to 4200 K) at 88 to 92 K/ps, with its pressure corrected to DFT's, to 45% of their starting temperature, and then to 300 K in a few ps. VASP, in r²SCAN+rVV10 without spin, then relaxed each glass's atoms and volume at 0 K. Springs kept the hot anions from pairing. So fast a quench leaves more disorder than a real glass has, and the composition may really crystallise or unmix.", "cell": "Number 4 of 6. One cell's values scatter about the glass's.", "atoms_in_the_cell": {"Al": 3, "N": 13, "O": 50, "Si": 25, "Y": 10}, "structure": {"method": "A learned potential's quench, last relaxed in r²SCAN+rVV10 by our DFT code.", "cubic_cell_side_angstrom": 10.83, "positions_angstrom": {"Al": [[6.15, 5.41, 7.65], [7.87, 2.89, 9.27], [7.67, 10.28, 2.93]], "N": [[3.05, 7.88, 6.07], [7.11, 6.79, 0.05], [2.13, 5.27, 6.65], [5.55, 10.66, 0.07], [2.48, 10.77, 6.44], [9.53, 7.89, 0.56], [2.95, 9.56, 3.79], [4.33, 0.95, 5.19], [5.88, 2.91, 3.84], [3.25, 7.05, 8.77], [1.53, 0.77, 3.77], [9.59, 2.32, 9.52], [9.24, 0.56, 7.15]], "O": [[0.48, 3.88, 8.25], [7.94, 0.59, 1.29], [3.48, 2.65, 7.12], [9.0, 2.81, 2.45], [3.05, 6.86, 3.49], [10.36, 4.89, 10.53], [6.17, 8.86, 6.46], [7.23, 8.91, 1.87], [0.03, 10.78, 9.37], [7.63, 4.89, 6.85], [10.76, 1.21, 1.45], [4.94, 5.23, 2.98], [2.67, 10.58, 1.42], [3.49, 1.39, 10.11], [0.65, 4.41, 3.42], [6.22, 9.22, 8.96], [5.45, 5.03, 9.37], [7.27, 2.44, 7.71], [3.42, 9.51, 9.8], [3.43, 3.91, 4.7], [4.66, 0.43, 8.09], [10.3, 5.09, 6.14], [8.05, 6.47, 2.49], [0.53, 9.32, 2.16], [9.16, 0.36, 3.38], [6.06, 0.21, 3.24], [5.14, 8.34, 4.11], [3.15, 5.38, 1.06], [1.27, 2.86, 5.8], [7.93, 4.63, 9.57], [7.7, 9.3, 4.44], [6.19, 4.31, 0.84], [3.73, 2.99, 2.14], [1.3, 3.06, 10.59], [9.71, 7.39, 4.46], [1.46, 8.94, 8.12], [6.67, 2.16, 10.36], [0.68, 8.88, 5.61], [8.56, 4.96, 4.37], [4.72, 5.76, 6.75], [0.11, 6.52, 8.18], [6.74, 6.93, 8.23], [4.53, 7.58, 1.41], [8.61, 8.49, 7.62], [7.06, 1.05, 5.49], [0.68, 6.76, 2.08], [8.97, 2.83, 5.7], [7.09, 6.89, 4.95], [8.16, 0.12, 9.61], [1.34, 8.12, 10.68]], "Si": [[8.81, 4.44, 5.91], [3.95, 6.27, 2.16], [7.04, 0.59, 10.68], [1.92, 9.17, 6.6], [0.57, 5.22, 7.4], [8.1, 1.65, 6.58], [6.71, 5.22, 10.45], [9.55, 0.69, 8.86], [3.33, 6.49, 7.16], [9.28, 1.28, 2.01], [2.28, 8.31, 9.35], [3.79, 1.03, 6.86], [0.27, 8.04, 1.14], [5.83, 1.34, 4.45], [3.54, 8.12, 4.46], [10.78, 3.51, 9.73], [4.38, 0.08, 9.68], [8.0, 7.61, 1.22], [6.49, 8.38, 4.99], [2.8, 0.22, 4.75], [2.62, 3.64, 6.09], [4.42, 3.67, 3.44], [7.0, 8.48, 7.81], [1.72, 10.28, 2.71], [8.41, 6.58, 4.07]], "Y": [[9.5, 9.51, 5.89], [7.31, 4.09, 2.67], [0.82, 6.36, 4.33], [0.07, 2.43, 4.17], [5.15, 7.69, 9.96], [1.38, 0.82, 10.73], [9.21, 6.72, 9.42], [4.71, 9.76, 1.97], [1.05, 4.72, 1.34], [4.26, 3.33, 0.09]]}}, "density": {"method": "The volume that VASP's r²SCAN+rVV10 gave after the learned potential's quench.", "known_error": "It was 4% from the measured density (root mean square) in 45 oxide glasses and dense films.", "g_per_cm3": 3.47}, "thermal_conductivity": {"method": "Calculated by the harmonic theory of Allen and Feldman, in r²SCAN+rVV10 without spin, by our plane-wave PAW DFT code. That relaxed the cell's atoms again at its volume, to 0.003 eV/Å, and found its force constants by perturbation theory, at 500 eV and Γ. They were interpolated to 4×4×4 wavevectors, with the long-ranged forces of the Born charges. A mode's diffusivity sums its couplings to the others by the heat flux, and we gave that sum's delta function a Gaussian's standard deviation of 1.5 meV, which is four spacings of the lower half of the modes. The modes have Bose–Einstein statistics, and the structure is frozen at every temperature. Anharmonicity, the long free paths of sound waves, any electrons' heat and a film's interfaces are left out.", "known_error": "It usually reads low, and it failed its check on films. For about 55 bulk oxide glasses at room temperature, it gave a median 0.8 of the measured value, and 0.65 to 1.1 for eight in ten. About a quarter of those were measured as diffusivities, which we multiplied by our own heat capacities. For 19 oxide and nitride films the median was 0.8 too, but that range was 0.5 to 1.6, and it predicted the changes between one laboratory's films no better than assuming none. In–Zn and In–Ga–Zn oxides read 0.45 to 0.75, and no oxide of Hf or Zr could be checked. Other temperatures are nearly unchecked, and the cold values can be much lower still, as Si₃N₄'s was at 100 K.", "at_300_k_w_per_m_k": 0.899, "along_x_y_and_z_at_300_k_w_per_m_k": [0.88, 0.874, 0.941], "by_temperature_w_per_m_k": {"100 K": 0.443, "150 K": 0.617, "200 K": 0.741, "250 K": 0.831, "300 K": 0.899, "400 K": 0.99, "500 K": 1.05, "600 K": 1.08}}, "dielectric_response": {"method": "Perturbation theory in r²SCAN+rVV10 by our DFT code, on a shifted 2×2×2 mesh, with the ions' part from the harmonic modes at Γ. One soft mode can dominate that part in a cell.", "known_error": "These weren't themselves checked against measurements. In 356 oxide cells both constants were a median 2% above those of a method in VASP, whose static constant erred by about 25% against measured oxides. That one was 1.6 to 1.8 times too high for five of nine films with much La or Zr, and only 0.4 to 0.6 of the four highest measured constants, those of Nb₂O₅, SrTa₂O₆, LaLuO₃ and a bismuth borate.", "electronic_dielectric_constant": 3.13, "static_dielectric_constant": 11.6, "mean_born_charges_e": {"Al": 2.84, "N": -2.28, "O": -1.93, "Si": 3.24, "Y": 3.64}}, "run_times": ["r²SCAN+rVV10 relaxation, perturbation theory with a field and Allen–Feldman sums in our DFT code (101 atoms): 422 s on 16 vCPUs (AMD EPYC)."]}